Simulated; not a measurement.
{"formula": "Fe3Ni3Al2", "space_group": "Pmmm", "property": "magnetocrystalline anisotropy and orbital moments", "method": {"name": "r²SCAN with spin–orbit coupling, in the projected form, by second variation, summed by tetrahedra", "program": "dft", "known_error": "On 20 ferromagnetic metals in our tests, given their measured structures and orders, it had the measured easy direction for 16 and the anisotropy constant within a factor of two for 10, but another order can reverse its sign. r²SCAN has no unique form for spins that can tilt. On 60 random magnets with small cells, in the DFT code but with smearing, older PAW data and coarser k-meshes, the spin–orbit part in its multicollinear form, which we trust less, differed from the projected form's by a median of 21%, and had the other sign for 6. In the projected form, second variation came within 10% of self-consistent runs for 56 of the 58 of those that had both."}, "notes": ["The anisotropy field is 2K/M, the magnetic hardness is √(K/μ₀M²), and the bound on the energy product is for a coercivity as large as that field.", "The anisotropy is for 0 K, and includes the dipolar energy. We haven't tested the orbital moments against measurements.", "An element's sites are numbered as they come in the structure.", "The remaining notes are on the crystal's structure and ground state.", "r²SCAN puts the magnetic metals Cr, Fe and Co too low in energy beside many of their compounds, so one that has been made can seem unstable, most of all where that element is among its competing phases.", "r²SCAN can give a metal moments that are too large, or that the real one lacks, and can choose the wrong order."], "values": {"anisotropy_constant_MJ_per_m3": 0.38, "anisotropy_energy_meV_per_magnetic_atom": 0.044, "easy_axis": "b", "hard_axis": "a", "direction_is_clear_of_the_k_point_error": true, "anisotropy_field_T": 0.8, "magnetic_hardness_parameter": 0.58, "bound_on_the_energy_product_kJ_per_m3": 282, "spin_magnetisation_T": 1.19, "orbital_moments_μB": {"spins along b": {"Fe1": 0.038, "Fe2": 0.051, "Ni1": 0.051, "Ni2": 0.037, "Ni3": 0.021}, "spins along c": {"Fe1": 0.033, "Fe2": 0.051, "Ni1": 0.034, "Ni2": 0.037, "Ni3": 0.024}}}, "structure": {"cell": {"a": 3.993, "b": 4.062, "c": 5.77}, "sites": [["Fe", "1a", 0, 0, 0], ["Fe", "2s", 0.5, 0, 0.248], ["Ni", "1c", 0, 0, 0.5], ["Ni", "1f", 0.5, 0.5, 0], ["Ni", "1h", 0.5, 0.5, 0.5], ["Al", "2r", 0, 0.5, 0.2536]], "relaxed_in": "r²SCAN", "starting_structure": "a calculated one from the Alexandria database"}, "ground_state": {"method": "r²SCAN", "program": "dft", "energy_above_hull_meV_per_atom": 75, "magnetic_order": "ferromagnetic"}, "notes_on_the_results": {"notes": ["Spin–orbit coupling is added to the collinear state by second variation. In r²SCAN the spin moments within atomic spheres are Fe1 2.31, Fe2 3.05, Ni1 0.61, Ni2 0.66, Ni3 0.41, Al −0.05 μB. The magnetic atoms are taken to be those of Fe1, Fe2, Ni1 and Ni2.", "The easiest direction is b. Spins along c cost 0.044 meV per magnetic atom more, and along a, the hardest, 0.056. The barrier between the first two is K = 0.376 MJ/m³, to within about 0.020 from the k-points and how they are summed.", "In meV per magnetic atom, the energy along c less that along b is made of +0.077 from spin–orbit coupling in second variation with smearing, −0.003 from removing the smearing and −0.030 from the dipolar fields between the atoms (without a sample's shape). Half the change in each element's spin–orbit energy is Fe +0.029, Ni +0.047, Al +0.000. That splits what two elements cause together equally between them, and would add up to the first part if second order were exact.", "Orbital moments are means over a site's atoms, projected on orthogonalised (Löwdin) atomic orbitals, in second variation, and positive where parallel to the atom's spin.", "The dipolar part is summed over the spin density of the run without spin–orbit coupling. It leaves out each atom's field on itself, taking an atom to be all the points that lie nearest to it. With touching spheres as the atoms, it would be −0.029 meV per magnetic atom, in place of −0.030.", "In its projected form, r²SCAN sees the spin density only along the direction that is being tested, so a tilt of the spins away from that direction has no exchange field.", "The finest k-mesh has 4,000 points. The directions' energies are summed on it by tetrahedra, which have no smearing but converge more slowly with the k-mesh. The density, the spin and orbital moments and the elements' shares have a Gaussian smearing of 0.1 eV. The PAW data and the cutoff, of 561 eV, are the defaults of the DFT code."]}, "run_times": {"this_property": ["r²SCAN single point (8 atoms, 500 k-points, spin-polarised): 51 s on 4 vCPUs (Intel Xeon).", "NumPy and SciPy, dipolar sum over the spin density: 5 s on 4 vCPUs (Intel Xeon).", "r²SCAN single point with force-theorem magnetic anisotropy, continued from the converged state (8 atoms, 500 k-points, 4,000-point k-mesh for the non-self-consistent bands, spin-polarised): 6.3 min on 4 vCPUs (Intel Xeon).", "Together these used 29 vCPU-minutes."]}}